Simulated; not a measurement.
{"formula": "Ba3PbBr8", "space_group": "I4/mmm", "property": "band gap", "method": {"name": "HSE06, without phonons or spin–orbit coupling, but for the values that name the coupling", "program": "dft", "known_error": "In our tests on ten halides of Tl or Pb, HSE06 without spin–orbit coupling missed the measured gap by 0.3 eV on average, either way."}, "notes": ["HSE06's band edges were sought on its k-mesh, at points where the ground state's bands lie at or near their edges, and where its own levels pointed to a narrower gap. So a place that symmetry doesn't fix is usually taken from those bands, and is only rough.", "The change that spin–orbit coupling makes to the gap is from HSE06 made self-consistent with it.", "In our tests on five halides of Tl or Pb, HSE06's gap with the coupling was 0.4 to 1.0 eV narrower than the measured one.", "Coordinates of k are in the reciprocal axes of the conventional cell."], "structure": {"cell": {"a": 7.578, "c": 15.139}, "sites": [["Ba", "2a", 0, 0, 0], ["Ba", "4d", 0, 0.5, 0.25], ["Pb", "2b", 0, 0, 0.5], ["Br", "16m", 0.2442, 0.2442, 0.3776]], "relaxed_in": "r²SCAN+rVV10", "starting_structure": "a calculated one, made by putting other elements into a structure from the Materials Project or the Crystallography Open Database and relaxing it with the learned potential PET-OMat"}, "values": {"band_gap_eV": 4.65, "gap_type": "indirect", "valence_top_at": "Γ", "conduction_bottom_at": "near k = (0.5, 0, 0)", "least_direct_gap_eV": 4.68, "least_direct_gap_at": "Γ", "band_gap_with_spin_orbit_eV": 3.87, "gap_type_with_spin_orbit": "direct, or nearly so", "least_direct_gap_with_spin_orbit_eV": 3.87}, "ground_state": {"method": "r²SCAN+rVV10", "program": "dft", "energy_above_hull_meV_per_atom": 35, "band_gap_eV": 4.01, "band_gap_with_spin_orbit_eV": 3.25, "magnetic_order": "none"}, "run_times": {"this_property": ["HSE06 single point with band energies, 2 runs (12 atoms, 16 k-points): 21 s (bands at 5 k-points) and 23 s (bands at 1 k-point) on 16 vCPUs (Intel Xeon).", "HSE06+SOC single point with band energies (12 atoms, 16 k-points, bands at 1 k-point): 74 s on 16 vCPUs (Intel Xeon).", "Together these used 31 vCPU-minutes."]}}